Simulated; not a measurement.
{"material": "amorphous Ti₅₉Mo₂₇Pd₁₄", "nominal_atomic_percent": {"Mo": 27.0, "Pd": 14.0, "Ti": 59.0}, "how_its_cells_were_made": "The learned potential PET-MAD-S 1.6 cooled 6 melts of about 100 atoms (starting temperature 1600 to 1800 K) at 13 to 14 K/ps, with its pressure corrected to DFT's, to 45% of their starting temperature, and then to 300 K in a few ps. VASP, in r²SCAN at one k-point, without spin, then relaxed each glass's atoms and volume at 0 K. So fast a quench leaves more disorder than a real glass has, and the composition may really crystallise or unmix.", "cell": "Number 2 of 4. One cell's values scatter about the glass's.", "atoms_in_the_cell": {"Mo": 27, "Pd": 14, "Ti": 59}, "structure": {"method": "A learned potential's quench, relaxed in r²SCAN by VASP.", "cubic_cell_side_angstrom": 11.805, "positions_angstrom": {"Mo": [[8.64, 1.87, 8.83], [11.29, 4.05, 9.6], [6.42, 1.35, 7.65], [3.34, 9.92, 11.63], [4.8, 3.56, 4.36], [4.51, 1.12, 3.36], [1.85, 0.3, 11.0], [3.68, 7.17, 10.71], [11.58, 10.99, 3.28], [8.66, 0.24, 11.28], [7.0, 9.31, 2.91], [8.42, 6.02, 5.33], [11.73, 9.09, 8.25], [5.04, 5.42, 2.41], [0.65, 5.16, 1.84], [6.96, 11.35, 9.53], [2.57, 4.6, 9.68], [7.14, 6.84, 3.07], [10.72, 6.45, 5.91], [8.19, 1.96, 1.47], [10.46, 5.46, 0.26], [3.24, 5.16, 0.55], [8.04, 10.86, 7.18], [9.49, 8.27, 3.68], [3.42, 5.22, 6.57], [1.31, 10.24, 1.46], [8.93, 10.49, 4.62]], "Pd": [[6.89, 9.81, 0.21], [10.53, 7.9, 10.75], [4.25, 10.25, 4.83], [11.13, 1.38, 10.33], [11.19, 1.89, 7.66], [7.82, 6.2, 7.8], [11.07, 10.53, 11.05], [6.76, 7.12, 10.56], [11.52, 9.09, 5.34], [0.6, 2.23, 2.8], [1.0, 6.23, 11.14], [1.91, 1.0, 6.78], [0.39, 7.06, 3.67], [6.81, 8.59, 8.14]], "Ti": [[0.33, 4.61, 4.5], [2.79, 3.46, 2.4], [2.85, 9.47, 8.78], [10.25, 3.44, 2.02], [0.93, 4.42, 7.26], [3.69, 2.58, 11.12], [4.44, 1.19, 6.16], [6.92, 1.8, 4.21], [5.24, 9.3, 9.98], [11.08, 11.29, 6.25], [4.53, 3.35, 8.23], [4.06, 0.34, 9.2], [8.56, 7.66, 0.9], [2.22, 0.15, 4.1], [7.18, 4.02, 9.07], [5.36, 4.79, 10.98], [7.0, 11.74, 2.15], [0.89, 3.24, 11.73], [5.5, 2.84, 1.53], [9.63, 0.95, 3.52], [4.26, 10.22, 2.21], [6.46, 11.3, 5.06], [11.78, 1.96, 5.22], [9.79, 4.28, 7.52], [9.9, 11.33, 8.77], [11.19, 0.74, 0.99], [7.37, 4.17, 3.48], [4.61, 7.9, 3.69], [1.22, 8.77, 10.79], [2.27, 6.84, 8.64], [9.56, 10.3, 1.65], [5.23, 6.22, 8.48], [0.88, 11.39, 8.84], [2.17, 10.21, 6.42], [5.69, 5.92, 5.45], [6.92, 8.5, 5.52], [7.69, 4.93, 0.81], [9.77, 5.89, 2.88], [8.96, 5.88, 10.14], [2.53, 3.02, 5.16], [6.56, 2.13, 10.86], [6.98, 3.61, 6.39], [2.57, 7.59, 1.56], [8.9, 1.37, 6.21], [5.15, 10.47, 7.35], [1.35, 7.25, 6.26], [9.28, 3.08, 11.15], [5.03, 0.11, 11.8], [9.58, 3.61, 4.81], [2.54, 0.81, 1.41], [4.04, 7.94, 6.55], [2.84, 5.83, 4.02], [11.46, 8.11, 1.45], [1.75, 2.26, 9.08], [11.31, 6.53, 8.63], [1.94, 9.04, 3.82], [9.46, 8.52, 7.01], [5.37, 7.62, 0.87], [8.57, 9.22, 10.04]]}}, "density": {"method": "The volume that VASP's r²SCAN gave after the learned potential's quench.", "known_error": "Against 31 measured amorphous metals it was 3% high on average, and its root-mean-square error in a change was 9%.", "g_per_cm3": 6.97}, "resistivity": {"method": "Calculated by the Kubo–Greenwood formula, in r²SCAN without spin, by our plane-wave PAW DFT code, at 500 eV on a shifted 3×3×3 mesh. The formula's delta function is broadened to a half-width of 0.1 eV at 1/e of its height. The conductivity is averaged over the axes. The structure is VASP's relaxed one, with no thermal motion, so the temperature enters only by the Fermi function. Spin–orbit coupling, localisation beyond the cell, and a real sample's impurities, voids and surfaces are left out.", "known_error": "It narrowly missed our bar on 93 measured amorphous metals with under 40% of Mn, Fe and Co. It was about 10% low on average, and the root-mean-square error of the logarithm was 26% (32% among films), against 53% for one constant. By a split made afterwards, the 71 that are based on transition metals give 21% against 28%, with 83% of clearly different pairs in the right order, where our bar is 85%. All ten that measure over 300 µΩ cm came out at 0.4 to 0.7 of that. Only one of the 93 held nitrogen, and none was a boride or phosphide of an early transition metal.", "at_300_k_microohm_cm": 155.0, "at_other_broadenings_microohm_cm": {"0.05 eV": 154.0, "0.2 eV": 151.0, "0.4 eV": 142.0}, "notes_on_the_results": {"cautions": ["Among the checked alloys that were calculated at 100 to 200 µΩ cm, one constant did as well as this method (22%), so a small difference from another such alloy may not be real."]}}, "density_of_states": {"method": "Our sums over the same levels, in r²SCAN without spin, by our plane-wave PAW DFT code, each broadened by exp(−x²/s²) with s = 0.15 eV, and counting both spins.", "known_error": "It wasn't checked against measurements. A measured Sommerfeld coefficient is larger than the bare one, by the electrons' coupling to vibrations and spins.", "at_the_fermi_level_per_ev_and_atom": 1.0}, "run_times": ["r²SCAN ground state and Kubo–Greenwood sums in our DFT code (100 atoms): 397 s on 16 vCPUs (AMD EPYC)."]}